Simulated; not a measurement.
{"material": "amorphous Be₀.₈Hf₀.₂O₁.₂ on GaN", "family": "amorphous insulators on GaN and silicon carbide", "design": {"channel": "GaN", "host": "Be", "guest": "Hf", "share": 0.2, "nitrogen": 0}, "what": "band alignment of amorphous Be₀.₈Hf₀.₂O₁.₂ on GaN(0001)", "method": "The line-up is the mean of 10 stacks in r²SCAN, and the insulator's edges are the median of 6 vibrating cells in dielectric-dependent PBE0. All were quenched with the learned potential PET-MAD. The channel's edges are HSE06's, with spin–orbit coupling. The code is our DFT code, but for the channel's lattice and spin–orbit shift and the permittivity, which are VASP's. The interfaces are abrupt, with no interlayer. A stack has a gap if r²SCAN gives it over 0.3 eV at its one k-point. The others are averaged in, and the barriers are unsound if they are the majority. The optical permittivity is from r²SCAN in VASP.", "check_against_measurements": {"summary": "Barriers for holes were compared with 18 photoemission values from three groups, mostly of simple oxides on GaN. A change of insulator within one group's values was 0.63 eV off, against 1.03 eV for predicting no change, but among the metal oxides alone it was hardly better than predicting no change. Barriers for electrons failed the same check (1.6 eV off, no better than no change), and oxynitrides, the interface's own dipole and the other properties are unchecked.", "properties": {"barrier for holes": {"bar": "missed, with an error in a change of 0.63 eV, where 0.5 was allowed and predicting no change gives 1.03", "least_change_taken_as_resolved": "0.65 eV"}}, "failed": {"barrier for electrons": "an error in a change of 1.63 eV, against a bar of 0.50 and 1.60 for predicting no change"}}, "known_limit": "Against 12 measured cases on GaN and SiC, ten of this method's conduction edges were within about 0.8 eV, as often high as low. MgO's was about 3 eV too low, and that of an oxide of Al and Ti 1.5 eV too high. So a change in the barrier for electrons between insulators was no better than predicting none.", "caveats": ["By our own rule, a cell is partly crystallised if its cations' strongest Bragg peak is over half a perfect crystal's. Glassy ones have 0.15 to 0.4 of it, and some lie between.", "The hybrid's gaps of these glasses can miss those of real films by about 2 eV either way. Silica's is 9.9 eV against a measured 8.9 (Afanas'ev and Stesmans, 2000), and MgO's barriers on GaN are 2.3 eV for holes and 0.1 for electrons, against a measured 1.2 and 2.8 (Supardan and colleagues, 2019)."], "percent_of_stacks_with_a_gap": 100.0, "channel_gap_ev": 3.154, "values": {"electron_barrier_ev": 2.613, "hole_barrier_ev": 1.647, "insulator_gap_ev": 7.415, "density_g_cm3": 4.647, "optical_permittivity": 3.065}, "standard_errors_of_sampling": {"electron_barrier_ev": 0.113, "hole_barrier_ev": 0.085, "insulator_gap_ev": 0.119, "density_g_cm3": 0.085, "optical_permittivity": 0.044}, "partly_crystallised_but_counted_with_the_rest": {"stacks": "0 of 10", "cells_of_the_glass": "0 of 6"}, "definitions": "The barrier for holes is the channel's valence edge less the insulator's, and that for electrons is the insulator's conduction edge less the channel's. By our own rule, the glass's valence edge passes over one filled level for every 20 anions, which in oxides usually puts it 0.2 to 0.7 eV under the highest, and with nitrogen can put it further. Its conduction edge passes over up to as many empty levels that are spread over fewer than ten atoms.", "run_times": ["r²SCAN and HSE06 on the channel's crystal in our DFT code (4 atoms): 11 s on 16 vCPUs (Intel Xeon).", "melt, quench and vibrations of the glass with PET-MAD, 6 runs (132 atoms): 2,787 to 2,950 s each on 4 vCPUs (AMD EPYC).", "r²SCAN relaxation of the glass in our DFT code, 6 runs (132 atoms): 144 to 952 s each on 16 vCPUs (AMD EPYC, Intel Xeon).", "levels of the glass in our DFT code, once with HSE06 and twice with dielectric-dependent PBE0, 6 runs (132 atoms): 293 to 838 s each on 16 vCPUs (AMD EPYC, Intel Xeon).", "melt and quench of the insulator on the channel with PET-MAD, 10 runs (320 atoms): 1,112 to 2,140 s each on 16 vCPUs (AMD EPYC, Intel Xeon).", "r²SCAN relaxation of the stack in our DFT code, 10 runs (410 atoms): 346 to 1,168 s each on 16 vCPUs (AMD EPYC, Intel Xeon)."]}